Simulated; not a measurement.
{"formula": "ZnInCrSe4", "space_group": "Imma", "property": "phonon spectrum", "method": {"name": "harmonic phonons by finite displacements in r²SCAN", "program": "The DFT code for the forces and phonopy 4.13 for the interpolation, with our own scripts for the force constants and sums", "known_error": "In our tests of r²SCAN on magnetic insulators, mostly with a U, the highest optical frequency at Γ, without any longitudinal shift, was typically 1% from the measured one and at worst 35% (17 crystals), and the entropy, which lacks the spins' part, up to 22% too low (4)."}, "notes": ["The force constants are from frozen waves at 5 distinct wavevectors, on a superlattice that is at least 15 Å across.", "The LO–TO splitting is from Born charges and ε∞ found by perturbation theory with PBEsol+U, on the crystal as relaxed in PBEsol+U, with a U of 2.8 eV on Cr, so the longitudinal modes and the highest frequency are less sure than the rest.", "The optical frequencies at Γ are without the shift of the longitudinal modes.", "The sums over the modes are given whether or not the crystal survives to each temperature, and leave out anharmonicity, thermal expansion and the spins' part.", "An instability between the calculated wavevectors could be missed, as could a weak one to a uniform strain.", "The Debye temperature is that of a Debye spectrum with the same mean frequency, and can lie far from the usual one, which rests on the sound waves.", "The dispersion's lines are in the reciprocal axes of the conventional cell, and run from Γ up to the wave that doubles the primitive cell. A point with * is interpolated, which is least sure for the lowest branches, and can make a real mode imaginary. At ζ = 0 the longitudinal modes have their shift for that direction.", "Wavevectors q are in the reciprocal axes of the conventional cell.", "The remaining notes are on the crystal's structure and ground state.", "r²SCAN can choose the wrong magnetic order, or give one to a crystal that really has none."], "caution": "The crystal's structure or ground state is in some doubt; see the notes after the results.", "values": {"has_imaginary_modes": false, "highest_frequency_cm-1": 273, "optical_frequencies_at_gamma_cm-1": [51, 52, 63, 78, 79, 87, 94, 96, 104, 107, 119, 122, 127, 135, 135, 136, 160, 165, 166, 167, 171, 172, 174, 180, 188, 190, 193, 194, 195, 199, 202, 210, 223, 226, 235, 258, 258, 266, 269], "highest_longitudinal_frequency_at_gamma_cm-1": 273, "frequencies_at_zone_boundary_cm-1": {"q = (1/2, 0, 1/2)": [38, 46, 51, 65, 66, 66, 77, 79, 90, 95, 117, 118, 119, 124, 129, 132, 136, 138, 142, 142, 159, 164, 165, 167, 170, 172, 185, 185, 186, 190, 192, 196, 197, 212, 223, 224, 227, 228, 237, 252, 266, 271], "q = (0, 1/2, 1/2)": [41, 44, 51, 53, 71, 78, 81, 87, 89, 96, 116, 116, 121, 125, 126, 134, 139, 142, 143, 148, 158, 159, 163, 166, 172, 175, 176, 177, 180, 194, 195, 196, 204, 210, 219, 221, 230, 231, 244, 251, 256, 272], "q = (0, 0, 1)": [43, 58, 59, 68, 74, 74, 77, 98, 98, 100, 102, 113, 123, 124, 132, 133, 134, 134, 137, 149, 158, 160, 167, 169, 175, 176, 176, 183, 188, 190, 193, 194, 207, 208, 211, 221, 228, 235, 247, 249, 250, 256], "q = (1/2, 1/2, 0)": [56, 56, 59, 59, 78, 78, 92, 92, 95, 95, 110, 110, 116, 116, 130, 130, 134, 134, 142, 142, 164, 164, 166, 166, 174, 174, 179, 179, 188, 188, 197, 197, 205, 205, 225, 225, 231, 231, 243, 243, 258, 258]}, "dispersion_cm-1": {"(ζ, 0, 0)": {"ζ = 0": [0, 0, 0, 51, 52, 63, 78, 81, 88, 94, 96, 104, 107, 119, 122, 127, 135, 135, 136, 160, 165, 166, 167, 171, 172, 174, 180, 188, 191, 193, 194, 195, 202, 203, 210, 223, 226, 253, 258, 258, 266, 269], "ζ = 1/2*": [33, 54, 55, 63, 71, 73, 77, 82, 91, 94, 99, 106, 125, 129, 129, 134, 138, 140, 142, 146, 149, 160, 165, 170, 170, 175, 184, 187, 189, 189, 190, 195, 200, 209, 224, 225, 225, 229, 248, 257, 262, 262], "ζ = 1": [43, 58, 59, 68, 74, 74, 77, 98, 98, 100, 102, 113, 123, 124, 132, 133, 134, 134, 137, 149, 158, 160, 167, 169, 175, 176, 176, 183, 188, 190, 193, 194, 207, 208, 211, 221, 228, 235, 247, 249, 250, 256]}, "(0, ζ, 0)": {"ζ = 0": [0, 0, 0, 51, 54, 64, 78, 79, 87, 94, 96, 104, 107, 119, 122, 127, 135, 135, 136, 162, 165, 166, 167, 171, 174, 180, 184, 191, 193, 194, 195, 199, 202, 202, 210, 223, 226, 235, 258, 262, 266, 269], "ζ = 1/2*": [40, 51, 52, 62, 73, 74, 83, 89, 94, 94, 100, 107, 111, 135, 137, 137, 138, 142, 144, 144, 152, 159, 166, 167, 169, 171, 178, 179, 189, 190, 195, 204, 204, 211, 213, 221, 230, 230, 246, 255, 260, 262], "ζ = 1": [43, 58, 59, 68, 74, 74, 77, 98, 98, 100, 102, 113, 123, 124, 132, 133, 134, 134, 137, 149, 158, 160, 167, 169, 175, 176, 176, 183, 188, 190, 193, 194, 207, 208, 211, 221, 228, 235, 247, 249, 250, 256]}, "(0, 0, ζ)": {"ζ = 0": [0, 0, 0, 51, 52, 63, 79, 79, 87, 96, 98, 104, 107, 119, 122, 127, 135, 135, 136, 160, 165, 166, 167, 171, 172, 174, 186, 188, 193, 194, 195, 199, 200, 202, 210, 223, 227, 235, 258, 261, 266, 273], "ζ = 1/2*": [36, 36, 55, 55, 61, 71, 79, 83, 88, 91, 95, 113, 115, 118, 129, 136, 138, 140, 144, 152, 159, 160, 162, 167, 174, 178, 182, 183, 190, 192, 194, 196, 205, 206, 208, 223, 231, 232, 253, 256, 258, 265], "ζ = 1": [43, 58, 59, 68, 74, 74, 77, 98, 98, 100, 102, 113, 123, 124, 132, 133, 134, 134, 137, 149, 158, 160, 167, 169, 175, 176, 176, 183, 188, 190, 193, 194, 207, 208, 211, 221, 228, 235, 247, 249, 250, 256]}}, "density_of_states": {"bin_width_cm-1": 20, "percent_of_modes": [0, 1, 7, 7, 9, 5, 12, 8, 13, 12, 7, 8, 7, 3]}, "mean_frequency_cm-1": 154, "mean_frequency_by_element_cm-1": {"Zn": 133, "In": 118, "Cr": 212, "Se": 153}, "debye_temperature_of_the_mean_frequency_K": 294, "widest_gap_cm-1": 0, "zero_point_energy_meV_per_atom": 28.5, "vibrational_free_energy_meV_per_atom": {"50 K": 28, "100 K": 24, "200 K": 3, "298 K": -29, "600 K": -170, "1000 K": -416}, "vibrational_entropy_J_per_K_mol_atoms": {"50 K": 4.1, "100 K": 12.6, "200 K": 26.4, "298 K": 35.6, "600 K": 52.6, "1000 K": 65.2}, "isochoric_heat_capacity_J_per_K_mol_atoms": {"50 K": 7.9, "100 K": 16.7, "200 K": 22.3, "298 K": 23.7, "600 K": 24.6, "1000 K": 24.8}, "isochoric_specific_heat_at_298_K_J_per_g_K": 0.302, "mean_on_site_force_constant_N_per_m": {"Zn": 78, "In": 121, "Cr": 149, "Se": 122}, "rms_displacement_along_one_axis_at_298_K_Å": {"Zn": 0.107, "In": 0.107, "Cr": 0.085, "Se": 0.09}, "rms_displacement_along_one_axis_at_0_K_Å": {"Zn": 0.048, "In": 0.041, "Cr": 0.043, "Se": 0.041}, "rms_displacement_by_axis_at_298_K_Å": {"Zn": {"a": 0.103, "b": 0.113, "c": 0.105}, "In": {"a": 0.113, "b": 0.099, "c": 0.11}, "Cr": {"a": 0.084, "b": 0.087, "c": 0.084}, "Se": {"a": 0.088, "b": 0.092, "c": 0.089}}}, "structure": {"cell": {"a": 7.636, "b": 7.681, "c": 10.932}, "sites": [["Zn", "4e", 0, 0.25, 0.6231], ["In", "4a", 0, 0, 0], ["Cr", "4c", 0.25, 0.25, 0.25], ["Se", "8h", 0, 0.0223, 0.2505], ["Se", "8i", 0.2474, 0.25, 0.0161]], "relaxed_in": "r²SCAN", "starting_structure": "a calculated one from the Alexandria database"}, "ground_state": {"method": "r²SCAN", "program": "dft", "energy_above_hull_meV_per_atom": 43, "magnetic_order": "antiferromagnetic"}, "notes_on_the_results": {"notes": ["The zone's boundary is listed only where a wave doubles the cell. The softest mode there has 53% of its kinetic energy on In and 42% on Se, and moves the atoms mostly along b. In moves furthest.", "The spectrum has no gap wider than 6 cm⁻¹.", "The forces are those of its calculated antiferromagnetic order at 0 K.", "The remaining notes are on the crystal's structure and ground state.", "Without a U, the gap in r²SCAN of a compound with moments on an open d shell can be several times too narrow."]}, "run_times": {"this_property": ["r²SCAN single point, 65 runs (spin-polarised): from 21 s (28 atoms, 32 k-points) to 1.9 min (56 atoms, 16 k-points) on 16 vCPUs, summing to 56 min.", "PBEsol+U single point (28 atoms, 3×3×3 k-mesh, spin-polarised): 21 s on 4 vCPUs (Intel Xeon).", "PBEsol+U single point, 2 runs (28 atoms, spin-polarised): 21 s (64 k-points) and 21 s (72 k-points) on 16 vCPUs (AMD EPYC).", "PBEsol+U relaxation (28 atoms, 36 k-points, spin-polarised, 5 steps): 24 s on 16 vCPUs (AMD EPYC).", "PBEsol+U single point with band energies, 3 runs (28 atoms, 72 k-points, spin-polarised): from 39 s (bands at 27 k-points) to 48 s (bands at 74 k-points) on 16 vCPUs, summing to 2.2 min.", "PBEsol+U DFPT permittivity and Born charges with their ground state (28 atoms, 72 k-points, further k-points of its own for the field's response, spin-polarised): 6.7 min on 16 vCPUs (AMD EPYC).", "phonopy, phonon spectrum and thermal properties from given force constants (14 atoms): 5 s on 4 vCPUs (AMD EPYC).", "phonopy, phonon density of states from given force constants (14 atoms): 3 s on 4 vCPUs (AMD EPYC).", "phonopy, phonon dispersion from given force constants (14 atoms): 1 s on 4 vCPUs (AMD EPYC).", "Together these used 18 vCPU-hours."]}}